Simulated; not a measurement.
{"formula": "CsAgTe3", "space_group": "C2/c", "property": "electric field gradients and quadrupole couplings", "method": {"name": "r²SCAN+rVV10", "program": "dft", "known_error": "In our tests on 74 crystals, 83 quadrupole couplings of various elements lay typically 10% from the measured ones, and within 25% four times in five, though small ones can be far off."}, "notes": ["The gradients are for atoms at rest. Vzz is the tensor's principal value of largest size. A coupling is the size of eQVzz/h, for the isotope's tabulated quadrupole moment Q (Stone, IAEA, INDC(NDS)-0833, 2021). A site's number counts its element's sites in the structure's order.", "Spin–orbit coupling is left out, which can move the gradients at and beside Te. In our tests it moved some heavy elements' by next to nothing, and Bi's in Bi₂Se₃ by over half.", "The remaining notes are on the crystal's structure and ground state.", "r²SCAN+rVV10 puts Cu's and Ag's filled d levels too high, so such a compound's gap is typically 0.6 to 1.1 eV too narrow, and can close."], "values": {"sites": {"Cs": {"Vzz_1e21_V_per_m2": 2.88, "asymmetry": 0.3, "Vzz_axis": "at 90° to its shortest bond (to Ag)", "isotope": "133Cs", "quadrupole_coupling_size_MHz": 0.239, "highest_NQR_line_MHz": 0.051}, "Ag": {"Vzz_1e21_V_per_m2": -15.6, "asymmetry": 0.07}, "Te1": {"Vzz_1e21_V_per_m2": -82.0, "asymmetry": 0.3}, "Te2": {"Vzz_1e21_V_per_m2": 67.0, "asymmetry": 0.46}}}, "structure": {"cell": {"a": 7.263, "b": 12.626, "c": 8.424, "beta": 104.04}, "sites": [["Cs", "4e", 0, 0.1777, 0.25], ["Ag", "4e", 0, 0.4666, 0.25], ["Te", "4e", 0, 0.7961, 0.25], ["Te", "8f", 0.2309, 0.4304, 0.0505]], "relaxed_in": "r²SCAN+rVV10", "starting_structure": "a calculated one from the Alexandria database"}, "ground_state": {"method": "r²SCAN+rVV10", "program": "dft", "energy_above_hull_meV_per_atom": 40, "magnetic_order": "none"}, "run_times": {"this_property": ["r²SCAN+rVV10 single point with electric field gradients (10 atoms, 100 k-points): 15 s on 16 vCPUs (Intel Xeon)."]}}